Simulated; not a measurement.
{"material": "amorphous Ag₁₃P₉Te₇₃Se₅", "nominal_atomic_percent": {"Ag": 13.0, "P": 9.0, "Se": 5.0, "Te": 73.0}, "how_its_cells_were_made": "The learned potential PET-MAD-S 1.6 cooled 6 melts of about 100 atoms (starting temperature 1200 to 1300 K) at 13 to 14 K/ps, under 1 GPa and with its pressure corrected to DFT's, to 45% of their starting temperature, and then to 300 K in a few ps. VASP, in r²SCAN+rVV10 without spin, then relaxed each glass's atoms and volume at 0 K. The melts were cooled under a load, which was chosen to bring six trial glasses near their measured densities. So fast a quench leaves more disorder than a real glass has, and the composition may really crystallise or unmix.", "cell": "Number 4 of 6. One cell's values scatter about the glass's.", "atoms_in_the_cell": {"Ag": 13, "P": 9, "Se": 5, "Te": 73}, "structure": {"method": "A learned potential's quench, last relaxed in r²SCAN+rVV10 by our DFT code.", "cubic_cell_side_angstrom": 14.645, "positions_angstrom": {"Ag": [[4.6, 9.34, 10.86], [13.16, 1.75, 11.84], [3.2, 2.95, 7.22], [6.93, 0.61, 12.82], [12.61, 6.04, 9.33], [2.41, 5.06, 5.25], [0.64, 4.89, 11.83], [1.5, 9.42, 8.94], [10.69, 2.17, 3.58], [12.59, 8.32, 11.34], [1.84, 7.48, 6.88], [4.82, 0.02, 6.15], [12.5, 6.05, 1.53]], "P": [[13.2, 12.97, 5.62], [9.82, 7.25, 4.43], [6.71, 10.51, 10.19], [7.26, 3.25, 0.26], [0.28, 7.8, 3.37], [7.6, 2.36, 11.17], [13.54, 0.53, 5.8], [6.82, 5.27, 1.14], [2.27, 7.46, 4.23]], "Se": [[13.16, 12.18, 7.76], [4.0, 12.27, 6.97], [6.27, 6.92, 11.27], [5.33, 2.39, 14.18], [9.5, 1.67, 10.14]], "Te": [[12.14, 8.12, 7.21], [2.04, 1.33, 3.36], [5.03, 4.68, 6.0], [1.08, 14.1, 9.24], [9.08, 13.23, 7.25], [0.41, 3.8, 3.83], [14.64, 5.54, 7.53], [9.81, 14.63, 1.47], [4.81, 11.04, 2.91], [9.99, 7.46, 1.91], [6.35, 8.38, 0.26], [14.43, 9.76, 6.75], [4.81, 6.43, 13.4], [11.99, 13.27, 11.52], [8.43, 4.63, 2.96], [6.96, 12.12, 0.82], [12.45, 4.63, 11.73], [2.88, 11.79, 9.47], [8.49, 7.68, 8.51], [11.05, 3.69, 1.17], [5.11, 1.26, 8.7], [0.97, 0.66, 13.04], [0.49, 6.83, 1.15], [8.74, 10.04, 11.77], [4.33, 8.05, 2.22], [12.32, 13.28, 2.02], [3.6, 7.28, 9.11], [11.77, 6.69, 13.45], [14.26, 10.47, 0.38], [1.21, 3.32, 14.07], [3.67, 3.76, 12.42], [2.29, 12.19, 1.62], [2.54, 9.03, 12.8], [14.08, 10.28, 3.08], [6.65, 12.98, 10.08], [13.05, 2.08, 0.03], [3.32, 9.4, 5.39], [11.51, 10.37, 14.13], [7.28, 13.56, 5.02], [13.03, 5.96, 4.37], [10.04, 10.29, 1.78], [1.9, 11.96, 5.51], [7.41, 10.28, 4.28], [11.69, 3.73, 5.7], [2.82, 1.17, 10.72], [8.72, 3.93, 12.85], [5.36, 10.85, 13.45], [13.34, 1.03, 3.21], [9.92, 5.15, 9.24], [10.64, 9.49, 5.25], [1.44, 3.81, 9.3], [1.48, 0.53, 6.05], [13.62, 11.03, 11.14], [4.7, 1.91, 4.12], [9.2, 4.55, 6.63], [4.86, 13.49, 12.29], [8.9, 1.59, 7.44], [5.89, 14.55, 2.12], [8.64, 7.0, 12.46], [7.23, 10.25, 7.79], [1.58, 11.74, 12.16], [8.87, 13.51, 13.75], [10.8, 13.09, 4.91], [5.65, 7.24, 7.16], [7.3, 7.48, 4.32], [4.42, 5.11, 1.82], [0.68, 7.66, 11.09], [6.23, 3.69, 9.49], [13.78, 1.95, 9.14], [3.43, 14.39, 0.45], [10.66, 9.41, 9.64], [8.08, 1.62, 4.52], [11.75, 14.3, 8.96]]}}, "density": {"method": "The volume that VASP's r²SCAN+rVV10 gave after the learned potential's quench.", "known_error": "It was about 4% under the measured density in 32 chalcogenide glasses and films.", "g_per_cm3": 6.02}, "thermal_conductivity": {"method": "Calculated by the harmonic theory of Allen and Feldman, in r²SCAN+rVV10 without spin, by our plane-wave PAW DFT code. That relaxed the cell's atoms again at its volume, to 0.003 eV/Å, and found its force constants by perturbation theory, at 420 eV and Γ. They were interpolated to 4×4×4 wavevectors. The long-ranged forces of the Born charges are left out in this cell, where the filled and empty levels at that k-point, which may be a defect's, lie within 0.5 eV, and the levels there are smeared by 0.05 eV. A mode's diffusivity sums its couplings to the others by the heat flux, and we gave that sum's delta function a Gaussian's standard deviation of 0.29 meV, which is four spacings of the lower half of the modes. The modes have Bose–Einstein statistics, and the structure is frozen at every temperature. Anharmonicity, the long free paths of sound waves, any electrons' heat and a film's interfaces are left out.", "known_error": "It usually reads low, and it failed its check on changes. For about 35 chalcogenide glasses and films at room temperature, it gave a median of about 0.75 of the measured value, and 0.6 to 1.15 for eight in ten. Most bulk selenides read about 0.7, as did Ge₂Sb₂Te₅, the best-measured film, while one laboratory's films and two Te-rich glasses mostly read high. It followed the changes among bulk Ge–Ga–Se glasses, but among like tellurides it did worse than assuming none. Other temperatures are unchecked, and many such glasses soften or crystallise below 600 K.", "cautions": ["Some of these results are doubtful; see the notes after them."], "at_300_k_w_per_m_k": 0.169, "along_x_y_and_z_at_300_k_w_per_m_k": [0.173, 0.174, 0.158], "by_temperature_w_per_m_k": {"100 K": 0.158, "150 K": 0.165, "200 K": 0.167, "250 K": 0.168, "300 K": 0.169, "400 K": 0.169, "500 K": 0.17, "600 K": 0.17}, "notes_on_the_results": {"cautions": ["In this cell, some interpolated modes away from Γ are imaginary, and are left out."]}}, "run_times": ["r²SCAN+rVV10 relaxation, perturbation theory and Allen–Feldman sums in our DFT code (100 atoms): 4,080 s on 16 vCPUs (AMD EPYC)."]}